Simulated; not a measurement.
{"property": "capture of carriers at a defect's level", "host": "monoclinic HfO₂", "formula": "HfO2", "space_group": "P2_1/c", "defect": "Ti on a site of Hf next to an interstitial O", "symbol": "Ti_Hf–O_i", "level": "(-2/-3)", "series": ["Capture at the levels of Ti_Hf–O_i in monoclinic HfO₂", "Capture at the (-2/-3) level of Ti_Hf in monoclinic HfO₂, alone and with a neighbouring defect", "Capture at the (-2/-3) level of O_i in monoclinic HfO₂, alone and with a neighbouring defect"], "method": "Every value is calculated by DFT, and not measured, in our plane-wave PAW DFT code. Each is under its method's name: the screened hybrid HSE06; DD-r²SCAN, which is r²SCAN with a share of 1/ε∞ = 0.22 of unscreened exact exchange; the middle-range hybrid HISS; or plain r²SCAN, whose gap is too narrow. The cell has 144 sites, on r²SCAN's lattice, with one mean-value k-point and smooth cutoffs centred on 510 eV (HSE06 and HISS) and 540 eV (DD-r²SCAN and r²SCAN). Each charge's start came from a search of many sites, shapes and spins in r²SCAN and HSE06, on an earlier build. HSE06 relaxed those starts. To find two states that a downhill path joins, one charge's structure is then given the other charge and relaxed. Each method relaxed both states at those spins, and followed each along the line through the minima, with closed shells kept unpolarised. Lower electronic states were searched for at both minima's structures, and not at the other points. The points take a looser SCF tolerance than the default, which moved a test's energy by under 0.2 meV. Where the carrier leaves its orbital on the defect, the difference of the two curves is extended as a straight line. Levels have Kumagai and Oba's correction (Phys. Rev. B 89, 195205), and count from that method's own band edges. The ions beyond the cell are added, as a second vibration that a point charge displaces, to the relaxation energies, Huang–Rhys factors, light, barriers and cross-sections. Cross-sections follow Alkauskas, Yan and Van de Walle (Phys. Rev. B 90, 075202), on each method's anharmonic curves. All take HSE06's electron–phonon coupling with the bands within 26 meV of the edge, uncorrected for the cell's charge, and a point charge's Sommerfeld factor at HSE06's harmonic mean mass. That analysis is by our own code. There is no spin–orbit coupling, dispersion term, vibrational entropy or narrowing of the gap by vibrations.", "lab_check": {"result": "This kind missed most of the marks that were set before it was compared with measurements. Only its levels passed. The figures are HSE06's, mostly for Si, Ge and GaN, and no gate oxide or silicon nitride was checked.", "levels": "Passed in HSE06 and DD-r²SCAN, and missed in the other two. 55 of 57 were found, and missed by 0.13 eV on average (10% of the gap), and by up to 0.67. DD-r²SCAN's missed by 0.13, HISS's by 0.18 and r²SCAN's by 0.28. Differences within a host missed by 0.14 eV, which is 90% of their mean size, though those over 0.2 eV had the right sign in 93% of pairs. The only three in oxides (Ga₂O₃ and ZnO) were all about 0.4 eV too shallow (34 to 71% of their depth). HSE06's gaps of GaN and AlN are 8% too narrow, and the other hybrids' 5 to 16% too wide. Oxides' gaps may be further off.", "relaxation_energies": "Missed. 20 were too large by 0.17 eV on average (53% of the measured mean), as an offset and not a factor, and the other hybrids' were larger still. In GaN about 0.07 eV of that comes from how the measured ones are defined. Changes within a host were good to 28%, and those over 0.1 eV had the right sign in 96% of pairs. Ten phonon energies were 37% too low, largely as they leave out the ions beyond the cell.", "light": "Missed. All 16 energies were too low, by 0.45 eV on average (17%; DD-r²SCAN's missed by 12% and HISS's by 11%) and by up to 1.3 in ZnO, though changes over 0.2 eV within a host all had the right sign. Ten widths in GaN were within 11% on average, but their order was unreliable.", "cross_sections": "Missed badly. 30 of 44 got a value. The 16 that release under three times their relaxation energy were off by a median factor of 10, and by up to 10⁵. The other 14 were off by a median factor of about 6,000, and by up to 10¹⁰ or more, nearly all too low, as were all 7 at attractive centres.", "barriers": "Missed. The cross-sections' own had a value for only 11, which missed by 0.02 eV on average, or as much as their size. Of the 16 classical barriers on the curves, 8 were under 0.1 eV, and the rest were 0.12 to 2.3 eV. So a high barrier or a small cross-section here doesn't show that the real capture is slow."}, "known_error": "A random sample, of 69 levels of 25 defects, was repeated in HSE06 in a cell about twice as large, at one k-point. In gaps over 2 eV the levels moved by 0.3% of the gap on average, the relaxation energies by 1.5% of their mean and the barriers by 5% of theirs. In narrower gaps those were 1.3%, 7% and 27%, the last mostly in a few cases. Cross-sections typically moved under twofold, but at worst by over 10⁵ (in Ge). By the later, fuller set of those repeats, about one in nine distances between the minima, and one in seven Huang–Rhys factors, moved by 10% or more. Searching 26 crossings in all coordinates changed their barriers by about 20% of their mean, and lowered 5 by over 0.1 eV. In a small cell, VASP's HSE06 repeated 172 sums of the two relaxation energies to 0.3% of their mean in the wider gaps, and to 0.5% in the narrower. In one more it ended in another electronic state, and was 55% higher. A barrier that rests on an extended curve is rough. Searching 61 defects again, with three times the random moves, found a lower state at 7 of their 183 stable charges (4%).", "definitions": "Q is the mass-weighted distance along the straight line from the higher charge's minimum (x = 0) to the lower's (x = 1). A charge's relaxation energy is its energy at the other's structure above its own minimum. Its phonon energy is from the cell's curvature along Q about that minimum, and its Huang–Rhys factor counts the phonons in its relaxation. A barrier on the curves is the least classical energy at which the two states meet, with the carrier at its band's edge. Tunnelling or a crossing off the line can make a real activation energy far lower, and a repulsive centre's field adds to it. Marcus's is (released − λ)²/4λ, for the mean relaxation energy λ, where the two are within twofold. A capture is inverted if it releases more than the final charge's relaxation energy. Light's energies are vertical ones, between the level and that band's edge. They're given where they lie in the gap and both charges keep the carrier on the defect, and don't show that it glows. A width is at half height, for a Gaussian. It takes one vibration along the line for all those in the cell, and so is narrower than they would give wherever soft and stiff ones both take part. A cross-section is for direct capture by many phonons alone, into one final structure, and is the coefficient over √(3kT/m), with the density-of-states mass. It leaves out capture through excited or hydrogen-like states, other vibrations, Auger capture and light, so a real one can be far larger. The carrier is taken to be in its band, though many oxides trap holes by themselves. A host's atom between the sites, with an empty site beside it, has sometimes just swung aside by about 1 Å, with its bonds whole. A small v is a vacancy.", "notes_with_values_in_HSE06_unless_they_name_another_method": ["In this host HSE06 traps a hole with no defect, about 0.11 eV from its band's edge. So a defect binds one only by as much as its level is deeper than that.", "Some of these results are doubtful; see the notes after them."], "band_gap_eV": {"HSE06": 5.72, "DD-r²SCAN": 6.58, "HISS": 6.58, "r²SCAN": 4.59}, "level_above_valence_band_eV": {"HSE06": 4.09, "DD-r²SCAN": 4.4, "HISS": 4.29, "r²SCAN": 3.61}, "distance_between_the_minima_u½Å": {"HSE06": 3.02, "DD-r²SCAN": 3.02, "HISS": 3.09, "r²SCAN": 2.96}, "longest_move_of_an_atom_Å": {"HSE06": 0.16, "DD-r²SCAN": 0.16, "HISS": 0.17, "r²SCAN": 0.16}, "part_of_each_relaxation_energy_from_ions_beyond_the_cell_eV": 0.28, "states": [{"charge": -2, "net_spin_μB": 0, "structure_in_HSE06": "One O lies between the sites, with 3 Hf at 2.06 to 2.17 Å and 5 O at 2.34 to 2.61 Å. One Ti lies on a 7-fold site of Hf, with 7 O at 1.84 to 2.61 Å. Those two atoms are 3.33 Å apart. Of the host's other atoms, these have drawn together: Hf–O from 3.73 to 2.84 Å.", "relaxation_energy_eV": {"HSE06": 1.07, "DD-r²SCAN": 1.11, "HISS": 1.18, "r²SCAN": 0.94}, "phonon_energy_meV": {"HSE06": 29, "DD-r²SCAN": 30, "HISS": 31, "r²SCAN": 27}, "Huang_Rhys_factor": {"HSE06": 30.0, "DD-r²SCAN": 31.0, "HISS": 32.0, "r²SCAN": 27.0}}, {"charge": -3, "net_spin_μB": 1, "structure_in_HSE06": "One O lies between the sites, with 3 Hf at 2.05 to 2.19 Å and 5 O at 2.38 to 2.58 Å. One O lies between the sites, with 3 Hf at 2.07 to 2.60 Å, 1 Ti at 2.15 Å and 6 O at 2.35 to 2.66 Å. One Ti lies on a 7-fold site of Hf, with 7 O at 1.96 to 2.41 Å. A 3-fold site of O is empty, 1.42 Å from the O, 1.02 Å from the O and 2.17 Å from the Ti.", "relaxation_energy_eV": {"HSE06": 1.13, "DD-r²SCAN": 1.17, "HISS": 1.24, "r²SCAN": 0.98}, "phonon_energy_meV": {"HSE06": 26, "DD-r²SCAN": 27, "HISS": 27, "r²SCAN": 25}, "Huang_Rhys_factor": {"HSE06": 35.0, "DD-r²SCAN": 36.0, "HISS": 39.0, "r²SCAN": 31.0}}], "electron_capture": {"reaction": "Ti_Hf–O_i(-2) + e⁻ → Ti_Hf–O_i(-3)", "centre": "repulsive", "energy_released_eV": {"HSE06": 1.63, "DD-r²SCAN": 2.18, "HISS": 2.29, "r²SCAN": 0.97}, "barrier_on_the_curves_eV": {"HSE06": 0.06, "r²SCAN": 0.0}, "Marcus's_barrier_eV": {"HSE06": 0.07, "DD-r²SCAN": 0.24, "HISS": 0.24, "r²SCAN": 0.0}, "emitted_light_eV": {"HSE06": 0.51, "DD-r²SCAN": 1.01, "HISS": 1.05}, "its_width_at_0_K_eV": {"DD-r²SCAN": 0.53, "HISS": 0.54}, "absorbed_light_that_frees_the_carrier_eV": {"HSE06": 2.7, "DD-r²SCAN": 3.29, "HISS": 3.46, "r²SCAN": 1.91}, "doubts_on_the_cross_section": "With the coupling at Ti_Hf–O_i(-2) instead, HSE06 gives 9.8e-22 cm².", "direct_multiphonon_cross_section_at_300_K_cm²": {"HSE06": 2.6e-18, "DD-r²SCAN": 4.6e-20, "HISS": 4e-20, "r²SCAN": 1.1e-17}, "its_range_among_the_hybrids_in_decades": 1.8, "in_HSE06": {"coupling_eV_per_u½Å": 0.054, "coupling_taken_at": "Ti_Hf–O_i(-3)", "Sommerfeld_factor_at_300_K": 0.00016, "coefficient_at_300_K_cm³_per_s": 2.4e-11, "cross_section_cm²": {"150 K": 1.2e-19, "450 K": 1.2e-17}, "its_activation_energy_near_300_K_eV": 0.1}}, "hole_capture": {"reaction": "Ti_Hf–O_i(-3) + h⁺ → Ti_Hf–O_i(-2)", "centre": "attractive", "energy_released_eV": {"HSE06": 4.09, "DD-r²SCAN": 4.4, "HISS": 4.29, "r²SCAN": 3.61}, "barrier_rests_on_an_extended_curve_in": "HSE06, DD-r²SCAN, HISS and r²SCAN", "barrier_on_the_curves_eV": {"HSE06": "over 2.5", "DD-r²SCAN": "over 2.5", "HISS": "over 2.5", "r²SCAN": "over 2.5"}, "Marcus's_barrier_eV": {"HSE06": 2.04, "DD-r²SCAN": 2.34, "HISS": 1.96, "r²SCAN": 1.83}, "emitted_light_eV": {"HSE06": 3.02, "DD-r²SCAN": 3.29, "HISS": 3.11, "r²SCAN": 2.67}, "its_width_at_0_K_eV": {"HSE06": 0.48, "DD-r²SCAN": 0.49, "HISS": 0.5, "r²SCAN": 0.46}, "absorbed_light_that_frees_the_carrier_eV": {"HSE06": 5.21, "DD-r²SCAN": 5.57, "HISS": 5.53}, "doubts_on_the_cross_section": "In HSE06 the capture releases over three times its relaxation energy, where one vibration gives far too little, and other routes usually take over. An attractive centre often captures much faster through its hydrogen-like states.", "direct_multiphonon_cross_section_at_300_K_cm²": {"HSE06": "under 1e-24", "DD-r²SCAN": "under 1e-24", "HISS": "under 1e-24", "r²SCAN": "under 1e-24"}, "in_HSE06": {"coupling_eV_per_u½Å": 0.012, "coupling_taken_at": "Ti_Hf–O_i(-2)", "Sommerfeld_factor_at_300_K": 45.0}}, "agreement_between_methods": {"the_level_lies": {"in the gap's upper half": "HSE06, DD-r²SCAN, HISS and r²SCAN"}, "the_lower_barrier_on_the_curves_is": {"the electron's": "HSE06, DD-r²SCAN, HISS and r²SCAN"}, "the_electron's_capture_is": {"inverted": "HSE06, DD-r²SCAN and HISS", "not inverted": "r²SCAN"}, "the_hole's_capture_is": {"inverted": "HSE06, DD-r²SCAN, HISS and r²SCAN"}, "range_of_λ_among_the_hybrids_as_percent_of_its_mean": 10}, "atoms_in_HSE06": {"orbital_that_takes_the_carrier": "By Löwdin's projections at x = 0.5 and one k-point, which can make like atoms differ, it has 85% on Ti1 (mostly d), and 1% on the half of the atoms that is furthest from the defect.", "bonds_and_near_distances_that_change_most_Å_from_-2_to_-3": ["Hf4–O4 2.837 → 2.598", "O4–Ti1 1.925 → 2.149", "O11–Ti1 2.606 → 2.411", "O2–Ti1 1.836 → 1.977", "O6–Ti1 2.149 → 2.267", "Hf4–O12 2.152 → 2.269"], "columns": "atom | place at x = 0, in Å from the defect's middle | move to x = 1, in Å | moments at x = 0 and 1, in μB | Bader charges likewise", "nearest_atoms": ["O1 | -0.10 0.04 -1.66 | 0.03 0.01 0.06 | 0.00 0.01 | -1.34 -1.34", "Ti1 | 0.10 -0.04 1.66 | 0.07 0.14 -0.03 | 0.00 0.86 | 2.39 2.07", "O2 | -1.05 -1.12 2.60 | 0.03 -0.01 0.01 | 0.00 0.02 | -1.25 -1.31", "O3 | -1.28 1.20 1.23 | -0.08 0.04 -0.02 | 0.00 0.00 | -1.30 -1.34", "O4 | -0.76 -1.07 0.29 | -0.12 -0.11 -0.02 | 0.00 0.01 | -1.27 -1.33", "O5 | 1.70 -0.83 0.64 | 0.05 -0.05 -0.05 | 0.00 0.01 | -1.38 -1.41", "Hf1 | -1.86 0.46 -0.68 | 0.01 -0.04 0.03 | 0.00 0.01 | 2.76 2.74", "Hf2 | 0.57 -1.87 -1.11 | -0.04 -0.01 0.04 | 0.00 0.01 | 2.75 2.74", "O6 | 1.32 -0.90 3.21 | 0.09 -0.02 0.03 | 0.00 0.01 | -1.38 -1.40", "Hf3 | 0.96 0.16 -3.54 | 0.01 -0.01 0.01 | 0.00 0.00 | 2.76 2.76", "O7 | 0.88 1.58 2.95 | 0.02 0.05 0.05 | 0.00 0.01 | -1.40 -1.41", "O8 | 0.10 -1.69 -3.28 | -0.03 0.01 0.03 | 0.00 0.00 | -1.35 -1.35", "O9 | -1.17 2.31 -1.27 | 0.00 -0.02 -0.01 | 0.00 0.00 | -1.35 -1.36", "O10 | 1.81 1.69 -2.28 | 0.00 0.00 0.01 | 0.00 0.00 | -1.40 -1.40", "O11 | 1.36 1.79 0.31 | -0.02 -0.02 0.04 | 0.00 0.01 | -1.38 -1.39", "Hf4 | -2.62 -2.38 1.98 | 0.11 0.07 -0.04 | 0.00 0.01 | 2.78 2.77", "O12 | -4.19 -3.51 2.94 | 0.01 0.02 -0.01 | 0.00 0.00 | -1.41 -1.42"]}, "curves_in_HSE06": {"columns": "x | Q in u½Å | the cell's energy in eV above its own minimum, of Ti_Hf–O_i(-2) | of Ti_Hf–O_i(-3). Brackets mark a point that the curve leaves out, as one charge's electrons are changing their state there or before it, and a dash one that wasn't obtained.", "points": ["-1.45 | -4.38 | 2.621 | –", "-1.10 | -3.33 | 1.423 | –", "-0.75 | -2.28 | 0.625 | (2.687)", "-0.40 | -1.21 | 0.163 | 1.729", "0.00 | 0.00 | 0.000 | 0.841", "0.25 | 0.76 | 0.056 | 0.459", "0.50 | 1.51 | 0.214 | 0.198", "0.75 | 2.27 | 0.460 | 0.048", "1.00 | 3.02 | 0.783 | 0.000", "1.42 | 4.30 | 1.480 | 0.130", "1.91 | 5.78 | 2.495 | 0.591", "2.42 | 7.30 | 3.763 | 1.401", "2.94 | 8.87 | (5.332) | 2.613"]}, "host_crystal": {"primitive_cell_Å": ["5.1136 0.0000 -0.0068", "0.0000 5.1816 0.0000", "-0.8647 0.0000 5.2237"], "supercell_matrix": [[-1, 2, -1], [1, 2, 1], [2, -1, -1]], "nearest_image_Å": 12.4, "means_over_directions_in_r²SCAN": {"optical_permittivity": 4.55, "static_permittivity": 17.6, "mean_longitudinal_optical_phonon_meV": 83}, "masses_of_one_band_and_valley_in_HSE06": {"electron": {"density_of_states": 1.6, "harmonic_mean": 1.3}, "hole": {"density_of_states": 3.1, "harmonic_mean": 2.7}}}, "notes_on_the_results": {"notes_with_values_in_HSE06_unless_they_name_another_method": ["In the search for starts this pair at -3 lay above its separated parts at every Fermi level, so there it isn't bound, and would last only while they can't move."]}, "run_times": ["HSE06 relaxation and search for lower electronic states in our DFT code, 3 runs (145 atoms): 29 to 47 s each on one H100.", "HSE06 in our DFT code: both charges' relaxations, the points of both curves, and the searches for lower electronic states (145 atoms): 273 s on one H100.", "HSE06 relaxation of the perfect supercell, and band edges in the primitive cell, in our DFT code (144 atoms): 19 s on one H200.", "HSE06 electron–phonon couplings with the band edges in our DFT code (145 atoms): 188 s on one H100.", "DD-r²SCAN in our DFT code: both charges' relaxations, the points of both curves, and the searches for lower electronic states (145 atoms): 365 s on one H100.", "DD-r²SCAN relaxation of the perfect supercell, and band edges in the primitive cell, in our DFT code (144 atoms): 17 s on one H200.", "HISS in our DFT code: both charges' relaxations, the points of both curves, and the searches for lower electronic states (145 atoms): 344 s on one H100.", "HISS relaxation of the perfect supercell, and band edges in the primitive cell, in our DFT code (144 atoms): 49 s on one H200.", "r²SCAN in our DFT code: both charges' relaxations, the points of both curves, and the searches for lower electronic states (145 atoms): 1,198 s on 32 vCPUs (Intel Xeon 6975P-C).", "r²SCAN relaxation of the perfect supercell, and band edges in the primitive cell, in our DFT code (144 atoms): 20 s on 32 vCPUs (AMD EPYC)."]}